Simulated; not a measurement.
{"material": "amorphous Zr₆₁Ta₃₃Nb₆ oxide", "nominal_atomic_percent": {"Nb": 1.88, "O": 68.7, "Ta": 10.33, "Zr": 19.09}, "how_its_cells_were_made": "The learned potential PET-MAD-S 1.6 cooled 6 melts of about 99 atoms (starting temperature 4100 to 4300 K) at 89 to 94 K/ps, with its pressure corrected to DFT's, to 45% of their starting temperature, and then to 300 K in a few ps. VASP, in r²SCAN+rVV10 without spin, then relaxed each glass's atoms and volume at 0 K. Springs kept the hot anions from pairing. So fast a quench leaves more disorder than a real glass has, and the composition may really crystallise or unmix.", "cell": "Number 1 of 6. One cell's values scatter about the glass's.", "atoms_in_the_cell": {"Nb": 2, "O": 68, "Ta": 10, "Zr": 19}, "structure": {"method": "A learned potential's quench, last relaxed in r²SCAN+rVV10 by our DFT code.", "cubic_cell_side_angstrom": 10.633, "positions_angstrom": {"Nb": [[5.16, 0.61, 1.44], [0.88, 8.66, 7.7]], "O": [[8.28, 2.72, 6.74], [3.98, 8.15, 4.74], [10.37, 4.8, 7.13], [6.01, 0.07, 3.1], [1.48, 6.82, 7.13], [0.71, 3.71, 4.75], [8.56, 5.1, 8.85], [2.06, 2.89, 7.35], [3.05, 5.4, 6.05], [3.83, 5.49, 3.44], [0.89, 9.19, 5.83], [1.7, 2.06, 2.11], [3.13, 10.63, 9.05], [7.81, 7.73, 5.99], [1.95, 8.04, 9.32], [8.86, 10.09, 6.49], [0.79, 5.38, 9.8], [5.51, 2.85, 6.05], [5.68, 9.41, 0.68], [10.09, 0.62, 1.03], [6.48, 6.77, 0.16], [1.82, 0.68, 4.39], [8.34, 4.74, 5.12], [7.65, 1.62, 4.34], [4.37, 7.29, 9.21], [4.41, 1.97, 2.61], [5.87, 9.33, 6.35], [6.11, 3.96, 9.46], [10.0, 6.75, 5.3], [9.88, 7.93, 7.65], [5.35, 7.8, 2.72], [10.16, 9.76, 3.43], [7.37, 7.23, 8.31], [0.44, 10.39, 8.65], [2.44, 0.61, 6.76], [5.95, 3.79, 3.81], [4.73, 2.09, 8.26], [3.31, 3.06, 4.68], [9.88, 7.73, 10.44], [10.53, 1.67, 6.11], [6.96, 4.46, 1.51], [7.76, 9.17, 3.95], [3.91, 5.03, 8.53], [10.56, 2.29, 8.71], [8.27, 9.28, 1.29], [7.89, 2.22, 9.09], [7.87, 6.75, 2.6], [6.73, 0.82, 7.37], [3.92, 4.23, 0.9], [7.41, 1.34, 1.43], [4.32, 0.27, 5.26], [9.49, 3.53, 0.19], [8.56, 10.14, 9.19], [2.96, 7.48, 1.2], [2.28, 2.35, 9.98], [5.08, 6.7, 6.73], [6.24, 6.11, 4.52], [0.86, 9.21, 0.9], [2.4, 9.24, 3.32], [5.48, 9.58, 8.83], [3.13, 8.78, 7.03], [6.58, 4.8, 7.14], [5.36, 1.96, 0.13], [9.07, 3.96, 2.99], [1.26, 4.62, 1.97], [10.01, 1.65, 3.29], [3.46, 10.5, 1.09], [1.62, 6.78, 3.84]], "Ta": [[1.78, 2.25, 5.57], [2.78, 9.73, 5.19], [6.8, 7.93, 1.49], [7.42, 4.99, 3.26], [9.68, 9.63, 0.05], [10.18, 4.25, 9.01], [3.41, 6.74, 7.56], [6.53, 2.83, 7.76], [3.27, 7.29, 3.09], [1.73, 1.34, 8.53]], "Zr": [[4.0, 3.4, 9.78], [8.38, 0.29, 2.9], [4.68, 0.15, 7.46], [5.98, 5.99, 8.91], [1.1, 0.08, 2.43], [10.58, 3.14, 1.86], [9.1, 1.1, 7.7], [4.95, 4.8, 5.42], [3.9, 9.1, 10.16], [1.1, 7.13, 0.27], [5.55, 1.75, 4.3], [6.14, 8.14, 4.77], [3.04, 3.7, 2.54], [9.24, 2.86, 4.91], [9.49, 8.72, 5.07], [7.36, 2.95, 0.3], [8.54, 5.93, 6.83], [1.03, 5.66, 5.44], [7.35, 9.13, 7.68]]}}, "density": {"method": "The volume that VASP's r²SCAN+rVV10 gave after the learned potential's quench.", "known_error": "It was 4% from the measured density (root mean square) in 45 oxide glasses and dense films.", "g_per_cm3": 6.65}, "thermal_conductivity": {"method": "Calculated by the harmonic theory of Allen and Feldman, in r²SCAN+rVV10 without spin, by our plane-wave PAW DFT code. That relaxed the cell's atoms again at its volume, to 0.003 eV/Å, and found its force constants by perturbation theory, at 500 eV and Γ. They were interpolated to 4×4×4 wavevectors, with the long-ranged forces of the Born charges. A mode's diffusivity sums its couplings to the others by the heat flux, and we gave that sum's delta function a Gaussian's standard deviation of 1.2 meV, which is four spacings of the lower half of the modes. The modes have Bose–Einstein statistics, and the structure is frozen at every temperature. Anharmonicity, the long free paths of sound waves, any electrons' heat and a film's interfaces are left out.", "known_error": "It usually reads low, and it failed its check on films. For about 55 bulk oxide glasses at room temperature, it gave a median 0.8 of the measured value, and 0.65 to 1.1 for eight in ten. About a quarter of those were measured as diffusivities, which we multiplied by our own heat capacities. For 19 oxide and nitride films the median was 0.8 too, but that range was 0.5 to 1.6, and it predicted the changes between one laboratory's films no better than assuming none. In–Zn and In–Ga–Zn oxides read 0.45 to 0.75, and no oxide of Hf or Zr could be checked. Other temperatures are nearly unchecked, and the cold values can be much lower still, as Si₃N₄'s was at 100 K.", "at_300_k_w_per_m_k": 0.97, "along_x_y_and_z_at_300_k_w_per_m_k": [0.908, 0.978, 1.02], "by_temperature_w_per_m_k": {"100 K": 0.468, "150 K": 0.659, "200 K": 0.798, "250 K": 0.898, "300 K": 0.97, "400 K": 1.06, "500 K": 1.11, "600 K": 1.14}}, "dielectric_response": {"method": "Perturbation theory in r²SCAN+rVV10 by our DFT code, on a shifted 2×2×2 mesh, with the ions' part from the harmonic modes at Γ. One soft mode can dominate that part in a cell.", "known_error": "These weren't themselves checked against measurements. In 356 oxide cells both constants were a median 2% above those of a method in VASP, whose static constant erred by about 25% against measured oxides. That one was 1.6 to 1.8 times too high for five of nine films with much La or Zr, and only 0.4 to 0.6 of the four highest measured constants, those of Nb₂O₅, SrTa₂O₆, LaLuO₃ and a bismuth borate.", "electronic_dielectric_constant": 4.85, "static_dielectric_constant": 22.8, "mean_born_charges_e": {"Nb": 5.58, "O": -2.55, "Ta": 6.05, "Zr": 5.35}}, "run_times": ["r²SCAN+rVV10 relaxation, perturbation theory with a field and Allen–Feldman sums in our DFT code (99 atoms): 503 s on 16 vCPUs (AMD EPYC)."]}